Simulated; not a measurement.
{"formula": "BaSrCu2Se2F2", "space_group": "P4mm", "property": "dielectric response", "method": {"name": "r²SCAN perturbation theory, at 0 K", "program": "dft", "known_error": "In our tests against measurements, in r²SCAN, electronic permittivities over 5, in transition metals' compounds, were typically 16% too high (12 crystals), and static ones under 20 in those compounds were 13% off (10, mostly measured at room temperature)."}, "notes": ["Our six compounds of Cu had electronic permittivities 15 to 38% too high.", "The indices and the reflectance, at normal incidence, hold well below the gap and above the vibrations, and the polarisability is by Clausius and Mossotti's relation. A single permittivity is a mean over directions, and the single index and the reflectance follow from the mean electronic permittivity. The principal indices are listed lowest first, and the birefringence is their spread.", "Tensors have x along a and y in the plane of a and b, and a Born tensor is that of the atom at its site's listed position, with a row for each direction of the field. An element's sites are numbered in the structure's order.", "The listed frequencies are harmonic, at Γ and transverse, with each degenerate set given once. Stability away from Γ wasn't calculated.", "The static permittivity is for a cell that keeps its shape, so it leaves out any part from a piezoelectric strain.", "The remaining notes are on the crystal's structure and ground state.", "r²SCAN puts Cu's and Ag's filled d levels too high, so such a compound's gap is typically 0.6 to 1.1 eV too narrow, and can close."], "caution": "Some of these results are doubtful; see the notes after them.", "structure": {"cell": {"a": 4.134, "c": 9.022}, "sites": [["Ba", "1a", 0, 0, 0], ["Sr", "1b", 0.5, 0.5, 0.3323], ["Cu", "2c", 0.5, 0, 0.659], ["Se", "1a", 0, 0, 0.501], ["Se", "1b", 0.5, 0.5, 0.8199], ["F", "2c", 0.5, 0, 0.1803]], "relaxed_in": "r²SCAN", "starting_structure": "a calculated one from the Open Quantum Materials Database"}, "values": {"static_permittivity": 12.7, "electronic_permittivity": 5.42, "ionic_permittivity": 7.29, "refractive_index": 2.33, "principal_refractive_indices": [2.057, 2.453, 2.453], "birefringence": 0.396, "reflectance_below_the_gap": 0.159, "electronic_polarisability_Å3_per_formula_unit": 21.9, "static_permittivity_tensor": [[13.1, 0, 0], [0, 13.1, 0], [0, 0, 11.9]], "electronic_permittivity_tensor": [[6.02, 0, 0], [0, 6.02, 0], [0, 0, 4.23]], "born_charges_e": [{"site": "Ba", "mean": 2.92, "tensor": [[2.67, 0, 0], [0, 2.67, 0], [0, 0, 3.41]]}, {"site": "Sr", "mean": 2.88, "tensor": [[2.68, 0, 0], [0, 2.68, 0], [0, 0, 3.28]]}, {"site": "Cu", "mean": 0.85, "tensor": [[1.15, 0, 0], [0, 1.07, 0], [0, 0, 0.32]]}, {"site": "Se1", "mean": -2.02, "tensor": [[-2.39, 0, 0], [0, -2.39, 0], [0, 0, -1.28]]}, {"site": "Se2", "mean": -2.08, "tensor": [[-2.43, 0, 0], [0, -2.43, 0], [0, 0, -1.36]]}, {"site": "F", "mean": -1.7, "tensor": [[-1.46, 0, 0], [0, -1.29, 0], [0, 0, -2.35]]}], "infrared_active_frequencies_cm-1": [28, 70, 92, 98, 119, 133, 147, 159, 181, 218, 283, 284], "permittivity_that_each_adds": [0.02, 0.01, 0.94, 0.07, 3.29, 0.8, 0.0, 0.0, 0.0, 1.33, 0.0, 0.82], "other_optical_frequencies_cm-1": [97, 220], "highest_polar_longitudinal_frequency_cm-1": 368}, "ground_state": {"method": "r²SCAN", "program": "dft", "energy_above_hull_meV_per_atom": 6, "magnetic_order": "none"}, "notes_on_the_results": {"notes": ["The k-mesh may be coarse for the vibrations. It wasn't refined further, since a small error in their forces would change the static permittivity by under 4%.", "Of the 7.29 that the ions add to the mean permittivity, 3.29 comes from the vibration at 119 cm⁻¹ (kinetic energy 68% Se and 21% Cu), 1.33 from that at 218 cm⁻¹ (85% F and 11% Sr) and 0.94 from that at 92 cm⁻¹ (33% Ba, 24% Cu, 23% Se and 18% Sr). The polar vibrations' mean frequency, weighted by what each adds and taken over inverse squares, is 130 cm⁻¹. That leaves out those under 92 cm⁻¹, which together add only 0.03.", "The lowest optical vibration's kinetic energy is 70% Cu and 27% Se, and the highest one's 87% F."]}, "run_times": {"this_property": ["r²SCAN DFPT Γ-point phonons, permittivity and Born charges with their ground state (8 atoms, 100 k-points, further k-points of its own for the field's response): 36 s on 16 vCPUs (AMD EPYC)."]}}